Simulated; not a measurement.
{"formula": "Eu2Zn2O2SeS", "space_group": "P3m1", "property": "magnetic ground state among collinear orders", "method": {"name": "r²SCAN", "program": "dft", "known_error": "On compounds whose moments are Eu's in our tests, it told rightly whether a magnet has a net moment or is an antiferromagnet in 40 of 65, gave a net moment to 25 of the 51 antiferromagnets, and gave moments to all 6 that have no magnetic order. Its competing phases and elements may have used any of our builds. Put on one zero, their energies agreed within 0.13 meV per atom in nine of ten, but about one magnetic run in fifty ended in another state."}, "notes": ["The moments are spins alone, and a site's is that within a sphere whose radius is about 0.4 of its atom's shortest bond.", "A label such as Eu1 counts that element's sites, in the structure's order.", "The polarisation is averaged over about 0.1 eV.", "r²SCAN can make the volume of a compound of divalent Eu 5% too small.", "r²SCAN can choose the wrong magnetic order in a metal."], "caution": "Some of these results are doubtful; see the notes after them.", "values": {"magnetic_order": "ferromagnetic", "kind_of_order_is_decided_in_this_method": false, "net_moment_μB_per_formula_unit": 13.96, "magnetisation_T": 1.05, "site_moments_μB": {"Eu1": 6.63, "Eu2": 6.63, "O1": -0.05, "O2": -0.05}, "spin_polarisation_at_fermi_level_percent": 89, "list_of_orders": [{"order": "parallel spins", "energy_meV_per_magnetic_atom": 0}, {"order": "spins opposed in none of the Eu1–Eu1 pairs at 3.94 Å, none of the Eu2–Eu2 pairs at 3.94 Å, all of the Eu1–Eu2 pairs at 6.04 Å and none at 6.37 Å", "energy_meV_per_magnetic_atom": 1.7}, {"order": "spins opposed in none of the Eu1–Eu1 pairs at 3.94 Å, none of the Eu2–Eu2 pairs at 3.94 Å, none of the Eu1–Eu2 pairs at 6.04 Å and all at 6.37 Å", "energy_meV_per_magnetic_atom": 2.1}]}, "structure": {"cell": {"a": 3.936, "c": 11.543}, "sites": [["Eu", "1a", 0, 0, 0], ["Eu", "1b", "1/3", "2/3", 0.4848], ["Zn", "1c", "2/3", "1/3", 0.2596], ["Zn", "1c", "2/3", "1/3", 0.773], ["O", "1c", "2/3", "1/3", 0.4247], ["O", "1c", "2/3", "1/3", 0.9379], ["Se", "1a", 0, 0, 0.6894], ["S", "1b", "1/3", "2/3", 0.1917]], "relaxed_in": "r²SCAN", "starting_structure": "a calculated one from the Open Quantum Materials Database"}, "ground_state": {"method": "r²SCAN", "program": "dft", "energy_above_hull_meV_per_atom": 27}, "notes_on_the_results": {"notes": ["By their coarse meshes of k-points, the list's energies can be several meV off.", "The magnetic order is undecided, since the lowest states are too close to rank with confidence. One of them has opposed spins and no net moment, and the values are for another.", "This is the lowest state found from 11 collinear starts. The list's distances and energies, per Eu, are from rougher runs with fewer k-points, on the structure relaxed from parallel spins. With the full k-points, and relaxed only where that promised a gain, the best other state lies 1.6 meV per Eu higher. The list leaves out further states, from +3.7 up.", "r²SCAN puts europium's filled 4f states too high, which often closes a gap, and then makes its magnetic order and spin polarisation unreliable. In that functional the crystal's electrons nearly fill whole bands, so the real one may well be a semiconductor."]}}